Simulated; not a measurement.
{"material": "amorphous Ge₅₉Ti₄₁ oxide", "family": "optical oxide films and glasses", "design": {"base": "Ti", "second": "Ge", "second_percent": 59, "third": null, "third_percent": 0, "fourth": null, "fourth_percent": 0}, "nominal_atomic_percent": {"Ge": 19.67, "O": 66.67, "Ti": 13.67}, "method": "One cell of this glass, which learned potentials quenched from the melt and DFT then relaxed. One cell's values scatter about the glass's. Springs kept the hot anions from pairing. So fast a quench leaves more disorder than a real glass has, and the composition may really crystallise or unmix. VASP then calculated the cells in r²SCAN+rVV10 at one k-point, without spin. A cell counts as relaxed if no force is over 0.15 eV/Å. A learned potential proposes how the ions follow a strain or a field, and directions in which it slides are pinned. That can leave one cell's modulus a fifth too high. The moduli are Voigt's averages, an upper bound. Neighbours are counted within 1.32 times the cation's usual distance to its three nearest anions, and their means are over the cations. The mean bond length averages each kind of bond's median. The formation energy is from the elements' crystals and molecules, whose runs had their own cutoff and k-meshes, with no correction. The electrons' responses are plain r²SCAN's. The spectrum is of independent electrons on a finer mesh, with the empty bands raised by HSE06's shift. Tauc's line is fitted where α is 30,000 to 200,000 per cm, and no gap is given where it ends well below the cells' lowest transitions. The index is at 633 nm, from ε∞ in a finite field, with that spectrum's dispersion.", "check_against_measurements": {"summary": "Against measurements on dense films and bulk glasses of oxides and oxynitrides, this method's mean error, and its root-mean-square error in a change, were: density 1% low and 5% (45 cases); Young's modulus 18% low and 21% (29 cases); index 1% high and 3% (34 cases); dielectric constant κ 3% low and 37% (76 cases); Tauc gap 13% low and 23% (31 cases, and 1 with no value). Over amorphous materials of all sorts, they were 1% high and 2% for 50 bond lengths, and 1% high and 13% for 53 coordination numbers. No formation energy or thermal conductivity was compared.", "properties": {"density": {"bar": "met", "least_change_taken_as_resolved": "12%"}, "Young's modulus": {"bar": "missed, with an error in a change of 21% (23% among films), against a bar of 11% and 64% for predicting no change", "least_change_taken_as_resolved": "26%"}, "refractive index": {"bar": "missed, with an error in a change of 4.1% among films, against a bar of 3.5% and 19% for predicting no change", "least_change_taken_as_resolved": "7%"}, "dielectric constant κ": {"bar": "missed, with an error in a change of 37% (45% among films), against a bar of 15% and 90% for predicting no change", "least_change_taken_as_resolved": "57%"}, "Tauc gap": {"bar": "missed, with an error in a change of 23%, against a bar of 9% and 39% for predicting no change", "least_change_taken_as_resolved": "26%"}, "mean bond length": {"bar": "missed, with an error in a change of 2.7% among films, against a bar of 2% and 22% for predicting no change", "least_change_taken_as_resolved": "4%"}, "mean coordination number": {"bar": "missed, with an error in a change of 13% (15% among films), against a bar of 10% and 69% for predicting no change", "least_change_taken_as_resolved": "17%"}}}, "atoms_in_the_cell": {"Ge": 20, "O": 68, "Ti": 14}, "density_g_per_cm3": 3.892, "youngs_modulus_gpa": 66.206, "mean_coordination": 4.559, "mean_bond_length_angstrom": 1.813, "formation_energy_ev_per_atom": -2.349, "static_dielectric_constant": 10.673, "refractive_index": 1.93, "tauc_gap_ev": 4.561, "bulk_modulus_gpa": 50.016, "shear_modulus_gpa": 25.874, "electronic_dielectric_constant": 3.589, "hse06_gap_between_levels_at_gamma_ev": 4.237, "failures": [], "structure_from_the_learned_potential": {"cubic_cell_side_angstrom": 11.256, "positions_angstrom": {"Ge": [[3.184, 1.349, 6.664], [8.821, 8.756, 2.046], [6.03, 9.189, 3.722], [0.978, 2.817, 9.552], [10.443, 4.464, 7.328], [4.864, 9.661, 11.141], [1.508, 7.455, 4.987], [0.506, 10.983, 9.721], [7.569, 8.529, 6.597], [4.907, 0.552, 8.998], [7.62, 10.944, 0.089], [1.207, 3.285, 5.18], [5.223, 6.136, 3.412], [9.541, 7.013, 4.66], [3.515, 5.169, 5.761], [2.983, 6.961, 10.123], [4.853, 0.83, 3.807], [7.544, 1.843, 4.936], [0.28, 10.093, 1.518], [9.376, 1.912, 10.173]], "O": [[10.175, 5.567, 10.855], [4.296, 5.848, 9.536], [5.944, 11.006, 0.558], [6.808, 5.978, 2.79], [4.227, 5.161, 2.365], [10.991, 3.175, 8.373], [10.97, 2.847, 10.913], [4.419, 1.845, 2.476], [0.519, 9.934, 8.312], [7.048, 9.321, 2.38], [8.698, 4.264, 7.247], [8.902, 10.18, 0.955], [9.19, 1.404, 4.61], [8.828, 7.347, 6.254], [3.983, 10.868, 10.109], [8.866, 8.355, 3.796], [1.501, 1.161, 9.395], [7.336, 6.324, 9.946], [0.684, 2.251, 3.903], [11.252, 6.784, 4.453], [0.492, 5.101, 1.994], [4.112, 8.27, 9.953], [10.862, 6.038, 7.849], [9.116, 3.956, 1.751], [3.929, 9.082, 1.265], [1.766, 10.004, 2.477], [6.318, 8.682, 10.684], [1.583, 7.291, 9.189], [9.004, 5.435, 4.135], [6.349, 1.435, 9.511], [2.463, 6.531, 0.464], [8.324, 3.432, 9.958], [6.557, 0.613, 4.152], [10.665, 8.671, 1.935], [0.209, 11.02, 5.318], [2.343, 7.137, 3.247], [3.997, 1.848, 8.168], [6.389, 8.885, 5.364], [7.872, 10.504, 9.653], [7.133, 1.907, 6.647], [5.055, 5.547, 5.048], [2.318, 3.889, 9.537], [6.093, 3.878, 8.899], [2.73, 10.959, 6.897], [1.774, 2.362, 6.562], [3.871, 4.314, 7.218], [2.643, 3.809, 1.24], [5.765, 10.891, 7.784], [7.154, 3.322, 4.116], [4.559, 10.32, 3.629], [0.981, 10.107, 11.158], [6.519, 7.896, 7.854], [4.63, 3.041, 10.788], [10.814, 0.247, 2.316], [2.512, 6.534, 6.117], [6.36, 3.588, 1.199], [8.78, 1.574, 8.463], [8.311, 10.07, 6.976], [4.847, 7.85, 3.45], [8.077, 1.465, 0.142], [9.909, 8.026, 9.475], [0.559, 8.251, 6.539], [4.108, 1.573, 5.205], [2.528, 4.271, 4.576], [11.09, 4.186, 5.736], [10.251, 0.389, 10.264], [2.218, 9.087, 4.918], [8.554, 7.368, 0.996]], "Ti": [[0.069, 7.727, 8.334], [4.145, 4.002, 9.002], [1.249, 10.016, 6.374], [8.965, 6.905, 10.587], [7.569, 0.038, 8.098], [7.612, 3.115, 8.073], [5.939, 7.367, 9.472], [10.576, 4.372, 0.844], [4.386, 3.353, 1.415], [2.266, 5.516, 1.921], [7.918, 4.554, 3.025], [6.606, 2.935, 10.786], [3.103, 8.948, 2.879], [10.8, 0.847, 4.004]]}}, "structure_relaxed_by_dft": {"cubic_cell_side_angstrom": 11.106, "positions_angstrom": {"Ge": [[3.152, 1.422, 6.537], [8.754, 8.589, 2.114], [5.973, 9.1, 3.727], [0.997, 2.764, 9.443], [10.287, 4.353, 7.228], [4.785, 9.542, 11.012], [1.432, 7.368, 4.927], [0.563, 10.797, 9.595], [7.483, 8.348, 6.54], [4.82, 0.554, 8.854], [7.555, 10.711, 0.083], [1.177, 3.314, 5.017], [5.192, 6.087, 3.291], [9.382, 6.741, 4.661], [3.503, 5.173, 5.656], [2.935, 6.899, 9.997], [4.779, 0.846, 3.723], [7.405, 1.843, 4.848], [0.267, 10.035, 1.535], [9.29, 1.862, 10.023]], "O": [[10.183, 5.415, 10.677], [4.267, 5.775, 9.491], [5.877, 10.875, 0.563], [6.759, 5.937, 2.619], [4.154, 5.122, 2.268], [10.81, 3.061, 8.293], [10.872, 2.729, 10.819], [4.296, 1.773, 2.354], [0.542, 9.784, 8.17], [7.058, 9.324, 2.433], [8.54, 4.221, 7.137], [8.869, 9.87, 0.831], [9.08, 1.533, 4.546], [8.703, 7.104, 6.274], [3.895, 10.761, 9.993], [8.659, 8.083, 3.84], [1.571, 1.123, 9.289], [7.301, 6.154, 9.936], [0.727, 2.285, 3.706], [11.092, 6.528, 4.429], [0.437, 5.056, 2.109], [4.083, 8.197, 9.821], [10.787, 5.904, 7.74], [8.994, 3.806, 1.672], [3.782, 8.999, 1.241], [1.755, 10.112, 2.506], [6.263, 8.503, 10.709], [1.603, 7.253, 8.987], [8.804, 5.188, 4.105], [6.278, 1.437, 9.337], [2.322, 6.476, 0.455], [8.23, 3.378, 9.836], [6.478, 0.543, 4.09], [10.586, 8.651, 2.211], [0.203, 10.979, 5.226], [2.269, 7.097, 3.197], [3.949, 1.903, 8.055], [6.223, 8.638, 5.361], [7.719, 10.307, 9.473], [6.976, 1.873, 6.552], [5.053, 5.51, 4.937], [2.271, 3.907, 9.407], [6.017, 3.883, 8.83], [2.717, 10.874, 6.773], [1.746, 2.438, 6.435], [3.868, 4.295, 7.095], [2.506, 3.76, 1.205], [5.645, 10.742, 7.614], [6.863, 3.244, 3.976], [4.47, 10.193, 3.627], [0.966, 9.871, 11.027], [6.483, 7.781, 7.871], [4.548, 2.966, 10.642], [10.569, 0.372, 2.178], [2.503, 6.523, 6.065], [6.269, 3.554, 1.216], [8.654, 1.531, 8.318], [8.232, 9.916, 6.793], [4.797, 7.788, 3.319], [8.005, 1.393, 0.151], [9.776, 7.916, 9.349], [0.447, 8.179, 6.373], [4.085, 1.692, 5.089], [2.484, 4.339, 4.431], [10.845, 4.067, 5.609], [10.128, 0.323, 10.063], [2.174, 9.005, 4.847], [8.63, 7.154, 1.09]], "Ti": [[0.053, 7.628, 8.179], [4.104, 3.958, 8.875], [1.22, 9.943, 6.263], [8.945, 6.748, 10.493], [7.461, 0.016, 7.928], [7.47, 3.068, 7.968], [5.913, 7.207, 9.461], [10.502, 4.259, 0.884], [4.248, 3.314, 1.36], [2.188, 5.484, 1.94], [7.74, 4.421, 2.885], [6.55, 2.861, 10.679], [3.011, 8.913, 2.871], [10.647, 0.924, 3.883]]}}, "run_times": ["melt and quench on the learned potential PET-MAD-S 1.6 (with VASP's single points, to correct its pressure), 6 runs (99 to 102 atoms): 7,700 to 10,355 s each on 4 vCPUs (AMD EPYC).", "r²SCAN+rVV10 relaxation in VASP, 6 runs (99 to 102 atoms): 899 to 3,751 s each on 16 vCPUs (AMD EPYC, Intel Xeon).", "r²SCAN response to a field in VASP, 4 runs (102 atoms): 1,910 to 3,862 s each on 16 vCPUs (AMD EPYC).", "r²SCAN+rVV10 force constants in VASP, 4 runs (102 atoms): 1,395 to 1,900 s each on 16 vCPUs (AMD EPYC).", "r²SCAN+rVV10 elastic constants in VASP, 6 runs (99 to 102 atoms): 1,577 to 3,533 s each on 16 vCPUs (AMD EPYC, Intel Xeon).", "HSE06 levels in VASP, 4 runs (102 atoms): 337 to 503 s each on 16 vCPUs (AMD EPYC, Intel Xeon).", "r²SCAN optical spectrum in VASP, 4 runs (102 atoms): 819 to 1,190 s each on 16 vCPUs (AMD EPYC)."]}